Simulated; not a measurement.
{"formula": "Fe2Ni5Ir", "space_group": "Pbam", "property": "magnetic ground state among collinear orders", "method": {"name": "r²SCAN", "program": "dft", "known_error": "On metals of V to Ni other than oxides and halides in our tests, it told rightly whether a magnet has a net moment or is an antiferromagnet in 82 of 96, made strong magnets' net moments 14% too large on average, and gave moments to 13 of 22 that have no magnetic order. Its competing phases and elements may have used any of our builds. Put on one zero, their energies agreed within 0.13 meV per atom in nine of ten, but about one magnetic run in fifty ended in another state."}, "notes": ["The moments are spins alone, and a site's is that within a sphere whose radius is about 0.4 of its atom's shortest bond.", "A label such as Ni1 counts that element's sites, in the structure's order.", "The values with spin–orbit coupling rest on a further run, with no atom moved and the spins started along c. All the others leave it out.", "Moments that are too large can reverse the polarisation's sign, as they do in iron.", "r²SCAN puts the magnetic metals Cr, Fe and Co too low in energy beside many of their compounds, so one that has been made can seem unstable, most of all where that element is among its competing phases.", "In our tests r²SCAN made most magnetic metals' net moments too large, a few by over half. A weak moment can be several times too large, and even a large one may not be real."], "caution": "Some of these results are doubtful; see the notes after them.", "values": {"magnetic_order": "ferromagnetic", "kind_of_order_is_decided_in_this_method": true, "net_moment_μB_per_formula_unit": 10.58, "magnetisation_T": 1.35, "site_moments_μB": {"Fe": 3.2, "Ni1": 0.83, "Ni2": 0.82, "Ni3": 0.83, "Ir": 0.61}, "spin_polarisation_at_fermi_level_percent": -32, "with_spin_orbit": {"sizes_of_spin_moments_μB": {"Fe": 3.19, "Ni": 0.82, "Ir": 0.6}, "net_spin_moment_μB_per_formula_unit": 10.54}, "without_it_on_the_same_k_points": {"sizes_of_spin_moments_μB": {"Fe": 3.2, "Ni": 0.83, "Ir": 0.62}, "net_spin_moment_μB_per_formula_unit": 10.59}, "list_of_orders": [{"order": "parallel spins", "energy_meV_per_magnetic_atom": 0}, {"order": "spins opposed in none of the Fe–Fe pairs at 3.54 Å, none at 3.56 Å and all at 3.61 Å", "energy_meV_per_magnetic_atom": 54}, {"order": "spins opposed in none of the Fe–Fe pairs at 3.54 Å, half at 3.56 Å and none at 3.61 Å", "energy_meV_per_magnetic_atom": 55}, {"order": "spins opposed in half of the Fe–Fe pairs at 3.54 Å, none at 3.56 Å and none at 3.61 Å", "energy_meV_per_magnetic_atom": 74}, {"order": "spins opposed in all of the Fe–Fe pairs at 3.54 Å, none at 3.56 Å and none at 3.61 Å", "energy_meV_per_magnetic_atom": 98}]}, "structure": {"cell": {"a": 5.079, "b": 10.142, "c": 3.555}, "sites": [["Fe", "4g", 0.2467, 0.1284, 0], ["Ni", "2b", 0, 0, 0.5], ["Ni", "4g", 0.2407, 0.8719, 0], ["Ni", "4h", 0.0066, 0.2484, 0.5], ["Ir", "2d", 0, 0.5, 0.5]], "relaxed_in": "r²SCAN", "starting_structure": "a calculated one from the Alexandria database"}, "ground_state": {"method": "r²SCAN", "program": "dft", "energy_above_hull_meV_per_atom": 1}, "notes_on_the_results": {"notes": ["By their coarse meshes of k-points, the list's energies can be several meV off.", "The polarisation is averaged over about 0.1 eV, and is negative since it favours the minority spin.", "This is the lowest state found from 17 collinear starts. The list's distances and energies, per Fe or Ni atom, are from rougher runs with fewer k-points, on the structure relaxed from parallel spins. With the two compared states relaxed and with the full k-points, the best other state of short period (spins opposed in none of the pairs at 3.54 Å, all at 3.56 Å and none at 3.61 Å) lies 88 meV per Fe or Ni atom higher. An order that turns over less often, as with two layers up and two down, or unevenly, as with one spin in four, lies closer to parallel spins, at +54 meV per Fe or Ni atom in the rougher runs, but isn't counted as the best other state. At least one more order whose period is longer than the shortest in its direction lies closer too, and isn't counted either. The list leaves out further states, from +78 up."]}}